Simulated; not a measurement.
{"formula": "Tb3Rh4Ge13", "space_group": "Pm-3n", "property": "relaxed structure and formation energy", "method": {"name": "r²SCAN", "program": "our DFT code", "known_error": "On compounds of trivalent lanthanides with 4f in the core in our tests, it missed measured volumes by 1.5% and five formation enthalpies by 0.1 eV per atom on average. Its competing phases and elements may have used any of our builds. Put on one zero, their energies agreed within 0.13 meV per atom in nine of ten, but about one magnetic run in fifty ended in another state."}, "notes": ["A learned potential took the relaxation's first steps, and DFT finished it. No distortion of lower symmetry was looked for, except any that an order of spins or orbitals brings, so the crystal may be unstable against one.", "The hull is built from a list of measured and predicted phases of these elements, in the same method. Most of those were relaxed by a learned potential and then loosely by DFT, which in a few left the potential's cell as it was.", "The states at the Fermi level are averaged over about 0.1 eV.", "A label such as Ge1 counts that element's sites, in the structure's order.", "The formation energy is relative to hcp Tb (taken without spin, though weak 5d moments would lower that metal by about 20 meV per atom in r²SCAN with 4f frozen), fcc Rh and diamond Ge.", "Our list of phases has no other structure of this formula, so none was compared.", "Tb is calculated as trivalent, with its 4f electrons held in the core, so their moment and levels are left out. Its PAW file is pslibrary's, regenerated with an added f projector that was set by agreement with VASP.", "Holding 4f in the core leaves false steps in formation energy from one lanthanide to the next. The energy above the hull mostly cancels these steps. A frozen 4f shell overstates the lanthanides' contraction."], "structure": {"cell": {"a": 8.966}, "sites": [["Tb", "6c", 0.25, 0, 0.5], ["Rh", "8e", 0.25, 0.25, 0.25], ["Ge", "2a", 0, 0, 0], ["Ge", "24k", 0, 0.1465, 0.308]], "relaxed_in": "r²SCAN", "before_relaxation": {"source": "a calculated one from the Materials Project", "space_group": "Pm-3n", "cell": {"a": 9.06}, "sites": [["Tb", "6c", 0.25, 0, 0.5], ["Rh", "8e", 0.25, 0.25, 0.25], ["Ge", "2a", 0, 0, 0], ["Ge", "24k", 0, 0.1471, 0.3099]]}}, "values": {"formation_energy_eV_per_atom": -0.533, "energy_above_hull_meV_per_atom": 75, "band_gap_eV": 0.0, "states_at_fermi_level_per_eV_per_atom": 0.27, "unenhanced_sommerfeld_coefficient_mJ_per_K2_per_mol_of_atoms": 0.64, "density_g_per_cm3": 8.44, "volume_Å3_per_atom": 18.02, "magnetic_order_without_4f_moments": "none", "dimensions_of_bonding": 3, "is_polar": false, "nearest_neighbours_Å": {"Rh–Ge": 2.48, "Ge–Ge": 2.63, "Tb–Ge": 3.12}, "neighbours": {"Tb": "12 Ge (8 at 3.12 and 4 at 3.21 Å) and 4 Rh at 3.17 Å", "Rh": "6 Ge at 2.48 Å and 3 Tb at 3.17 Å", "Ge1": "12 Ge at 3.06 Å [distorted icosahedron]", "Ge2": "2 Rh at 2.48 Å, 4 Ge (1 at 2.63 and 3 at 3.06 Å) and 3 Tb (2 at 3.12 and 1 at 3.21 Å)"}, "lowest_mixture_of_other_formulas": [{"formula": "Tb2Rh3Ge5", "space_group": "C2/c", "share_of_atoms": 0.5, "formation_energy_eV_per_atom": -0.852, "structure_is_from": "the Materials Project"}, {"formula": "Ge", "share_of_atoms": 0.3}, {"formula": "TbRhGe2", "space_group": "Immm", "share_of_atoms": 0.2, "formation_energy_eV_per_atom": -0.908, "structure_is_by_analogy": true}], "energy_above_that_mixture_meV_per_atom": 75}, "notes_on_the_results": {"notes": ["The relaxed crystal is itself among the listed phases, one from the Materials Project, and the Materials Project or the COD lists a sample in its space group.", "No lower state came from starting with parallel spins."]}, "run_times": {"relaxation_and_ground_state": ["The learned potential PET-OMat, first guess at the structure, which DFT may not use (40 atoms): 11 s on 4 vCPUs (AMD EPYC).", "Our DFT code, r²SCAN single point, 3 runs (40 atoms, spin-polarised): from 17 s to 24 s (both of those: 54 k-points, light settings) on 16 vCPUs (Intel Xeon), summing to 62 s.", "Our DFT code, r²SCAN single point (40 atoms, 54 k-points, light settings): 35 s on 4 vCPUs (Intel Xeon).", "Our DFT code, r²SCAN relaxation, 2 runs (40 atoms): 37 s (54 k-points, 5 steps) and 51 s (128 k-points, 3 steps) on 16 vCPUs (Intel Xeon).", "Our DFT code, r²SCAN single point with band energies, 2 runs (40 atoms, 54 k-points, bands at 36 k-points): 38 to 47 s each on 16 vCPUs (Intel Xeon).", "Together these used 66 vCPU-minutes."]}}